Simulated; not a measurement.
{"film": "amorphous In–Ga oxide (In:Ga = 3:1)", "defect": "one added H", "method": "Plane-wave PAW DFT in VASP 6.6.1, with the potentials In_d, Ga_d_GW, Zn, O and H, at 450 eV, in a periodic amorphous cell of about 72 metal atoms, made self-consistent at the one k-point (¼, ¼, ¼). Each run begins with a rough one in PBEsol, which in a charged cell gives a BRMIX warning, as it starts from neutral atoms. Every run is a single point at a structure that r²SCAN relaxed in our DFT code, in a cell that a learned potential had quenched. A defect's structure is a minimum from a search about one site. It needn't be the lowest there, nor its charge the stable one. The cell has one defect for about 100 O, and a uniform background cancels any charge. Its O are matched to the perfect film's by the least movement, which also names any vacant site, and a distance from the defect is from the nearest of that site and its H. r²SCAN and LAK are meta-GGAs, and HSE06 is a screened hybrid. A quadrupole coupling, as NMR sees it, is C_Q = eQV_zz/h, where V_zz is the largest principal value in size of the electric field gradient at the nucleus, with the atoms at rest and no spin. η is that tensor's asymmetry, from 0 to 1, and near 1 the sign of C_Q means little. Q is 2.85783 for ²H, −25.58 for ¹⁷O, 772 for ¹¹⁵In, 107 for ⁷¹Ga and 122 for ⁶⁷Zn, in mb (Pyykkö, Mol. Phys. 116, 1328, 2018), the last good to 8%. The cores are frozen, so their polarisation is left out. The atoms described are any H, any hydroxyl's O, the nearest metal to any H on metal and, where electrons are trapped, the nearby metal or pair of metals whose spheres gain most s electrons in r²SCAN. Beside an H, those must also match the metals that hold the electrons in our DFT code. If that leaves no O or no metal, the most changed one is added, which is that within 4 Å whose 1s level the defect moves most, up or down. In, Ga and Zn count as bonded to O within 2.65, 2.35 and 2.5 Å, and to H within 2.45, 2.2 and 2.25, and H to O within 1.3.", "film's_making": "The film is modelled by 8 cubic, periodic and stoichiometric cells of 180 atoms, with no surface and no hydrogen of their own. A learned potential cooled each from a melt, at 10 K/ps from 1,900 to 700 K, at no pressure. r²SCAN relaxed the cells to zero pressure, though a cube keeps a shear stress of about 1 GPa, and aged them: it put a vacancy (neutral, and +2) or a proton at each O, or a hydride beside each metal atom, relaxed, undid that and relaxed again, and kept any form that was over 0.04 eV lower with no O–O or metal–metal bond. A wider search can still find lower ones. A sputtered or ALD film isn't made so, and its structure may differ.", "known_errors": "Against PySCF's r²SCAN with all electrons in 11 small molecules, the gradients at In, Ga and Zn were on average 10 to 12% too small with the usual potentials, and 2 to 4% with semicore ones, which free the next s and p shells. With either they were about 4% too small at O, and 3% too large at H. In four cells of amorphous InGaZnO₄, semicore potentials raised In's by 10%, Ga's by 9% and Zn's by 4%. No value here is corrected for that. In five defects' cells with the usual potentials, a cutoff of 600 eV or four k-points moved an element's in r²SCAN by under 1% on average. No larger cell was tried, and no second code has repeated a film.", "lab_check": "Against seven measured couplings of Zn, Ga and O in crystalline oxides and hydroxides, r²SCAN's median miss was 20%, which misses our bar of 15%, LAK's 20% and HSE06's 18%. r²SCAN's were 20 to 26% too small at three Ga, 43% at the one Zn, and up to 17% too large at three O. With semicore potentials, which we tried afterwards, its median miss was 18%. We found none at In or H, or in a film.", "series": "Quadrupole couplings: added H atoms in amorphous In–Ga oxide (In:Ga = 3:1)", "cell": {"name": "cell 2, site 144", "atoms_with_no_defect": "In54 Ga18 O108", "side_Å": 13.36, "film's_density_g/cm³": 6.51}, "charge": "−1", "hydrogen_is": "a hydroxyl", "atoms_within_4_Å_of_the_defect_or_described_below,_by_their_numbers_in_this_cell,_xyz_in_Å": "H 180: 0.00 0.00 0.00; O 93: -0.53 0.34 0.73; O 147: 0.10 0.90 -2.20; Ga 65: -0.75 -1.03 2.06; Ga 59: 0.95 1.83 1.42; O 81: 1.95 0.28 1.66; In 13: -2.52 0.40 -0.73; O 144: -0.79 -2.02 -1.66; Ga 66: 0.27 -0.84 -2.66; O 89: 1.87 -1.35 -1.76; O 155: 0.93 2.79 -0.13; O 109: -0.14 -2.63 1.37; In 48: 2.94 -0.63 0.01; In 8: 0.86 -3.10 -0.88; O 75: -2.08 2.55 -0.62; In 43: 1.72 2.19 -2.06; O 153: 3.17 1.09 -1.14; O 151: 2.38 -2.60 0.60; O 86: -2.55 -1.01 2.31; O 112: -2.35 0.19 -2.81; Ga 61: -0.61 3.58 -0.63; O 175: -0.11 2.50 2.78; O 95: -0.08 -0.89 3.73; In 34: -3.89 -1.61 0.76", "about_this_form": ["In r²SCAN this form's highest filled level lies over the conduction edge or within 0.3 eV of it, so in a larger cell the band may take its electrons.", "Its H is bonded as at charge +1, and metals nearby trap the two further electrons. Except in Ga-rich films with no In, such forms nearly always lie over their site's form at +1 in HSE06, even with the Fermi level at the conduction edge.", "The film doesn't go back once this defect is undone, so its changes include a lasting rearrangement."], "nuclei": [{"nucleus": "²H of atom 180", "is": "a hydroxyl's H", "neighbours_(and_how_many_O_each_metal_has)": "nearest O at 0.969 and 2.38 Å; its O has Ga at 1.92 Å (4 O), Ga at 2.22 Å (5 O), In at 2.47 Å (4 O)", "C_Q_MHz": {"r²SCAN": 0.295, "LAK": 0.296, "HSE06": 0.296}, "η": {"r²SCAN": 0.01, "LAK": 0.01, "HSE06": 0.01}}, {"nucleus": "¹⁷O of atom 93", "is": "a hydroxyl's O", "neighbours_(and_how_many_O_each_metal_has)": "Ga at 1.92 Å (4 O), Ga at 2.22 Å (5 O), In at 2.47 Å (4 O); H at 0.969 Å", "from_the_defect_Å": 0.97, "in_the_perfect_film": "Ga at 1.84 Å (4 O), Ga at 1.98 Å (5 O), In at 2.08 Å (6 O)", "moved_from_there_Å": 0.15, "in_the_perfect_film_in_r²SCAN": {"C_Q_MHz": 5.62, "η": 0.1}, "C_Q_MHz": {"r²SCAN": -6.42, "LAK": -6.78, "HSE06": -6.43}, "η": {"r²SCAN": 0.33, "LAK": 0.33, "HSE06": 0.35}}, {"nucleus": "¹¹⁵In of atom 13", "is": "a metal with a share of the trapped electrons", "neighbours": "O at 2.10, 2.17, 2.20 and 2.47 Å; nearest metal In at 2.86 Å", "from_the_defect_Å": 2.66, "in_the_perfect_film": "O at 2.08, 2.08, 2.10, 2.28, 2.32 and 2.33 Å; nearest metal Ga at 3.01 Å", "moved_from_there_Å": 0.86, "s_electrons_gained_in_r²SCAN": 0.16, "in_the_perfect_film_in_r²SCAN": {"C_Q_MHz": 304, "η": 0.51}, "C_Q_MHz": {"r²SCAN": -233, "LAK": -249, "HSE06": -258}, "η": {"r²SCAN": 0.41, "LAK": 0.37, "HSE06": 0.38}}, {"nucleus": "¹¹⁵In of atom 34", "is": "a metal with a share of the trapped electrons", "neighbours": "O at 2.12, 2.14, 2.16 and 2.27 Å; nearest metal In at 2.86 Å", "from_the_defect_Å": 4.28, "in_the_perfect_film": "O at 2.06, 2.07, 2.11, 2.14 and 2.24 Å; nearest metal In at 3.20 Å", "moved_from_there_Å": 0.27, "s_electrons_gained_in_r²SCAN": 0.08, "in_the_perfect_film_in_r²SCAN": {"C_Q_MHz": -145, "η": 0.64}, "C_Q_MHz": {"r²SCAN": -67, "LAK": -58, "HSE06": -64}, "η": {"r²SCAN": 0.43, "LAK": 0.84, "HSE06": 0.72}}], "other_atoms_within_4_Å": {"columns": "the atom (and its neighbours), its distance from the defect in Å, C_Q in MHz in the perfect film in r²SCAN, the same here in r²SCAN, LAK and HSE06, and η here in r²SCAN", "rows": ["O 147 (In2Ga, was In3Ga) 2.38 2.75 2.86 -2.61 3.10 0.97", "Ga 65 (4 O) 2.42 -11.2 14.4 14.6 14.8 0.33", "Ga 59 (5 O) 2.51 -14.5 19.9 20.3 20.7 0.40", "O 81 (In2Ga) 2.58 4.57 4.47 4.24 4.59 0.42", "O 144 (In2Ga, was In3Ga) 2.74 1.81 -3.77 -3.56 -3.94 0.74", "Ga 66 (4 O) 2.80 -18.9 19.9 19.9 20.5 0.48", "O 89 (In3Ga) 2.90 -2.29 -2.20 -2.06 -2.28 0.91", "O 155 (InGa2) 2.94 5.43 5.19 4.89 5.36 0.14", "O 109 (In3Ga) 2.97 -2.38 -2.72 -2.59 -2.83 0.79", "In 48 (6 O) 3.01 245 215 213 226 0.66", "In 8 (6 O) 3.34 -288 251 248 264 0.75", "O 75 (In2Ga) 3.35 4.41 4.45 4.16 4.63 0.95", "In 43 (6 O) 3.46 141 118 117 124 0.54", "O 153 (In2Ga) 3.54 5.27 5.14 4.72 5.41 0.39", "O 151 (In4) 3.58 -2.34 -2.15 -2.14 -2.17 0.90", "O 86 (In2Ga) 3.58 3.76 3.62 3.28 3.75 0.65", "O 112 (In2Ga) 3.67 5.04 4.39 4.06 4.56 0.70", "Ga 61 (4 O) 3.69 19.9 -18.5 -18.8 -19.5 0.99", "O 175 (InGa2, was InGa3) 3.74 4.48 -4.95 -4.68 -5.14 0.40", "O 95 (InGa2) 3.84 5.66 5.99 5.69 6.20 0.19"]}, "run_times": ["r²SCAN ground state, with core levels and field gradients, in VASP, 2 runs (180 to 181 atoms): 739 to 885 s each on 16 vCPUs (AMD EPYC).", "LAK ground state, with core levels and field gradients, in VASP (181 atoms): 1,175 s on 16 vCPUs (AMD EPYC).", "HSE06 ground state, with core levels and field gradients, in VASP (181 atoms): 3,719 s on 16 vCPUs (AMD EPYC)."]}